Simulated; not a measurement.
{"formula": "CdIn2Te4", "space_group": "I-4", "property": "Seebeck coefficient against doping and temperature", "of": {"carriers": "holes"}, "method": {"name": "Boltzmann equation at a constant relaxation time, on r²SCAN's bands with spin–orbit coupling and without rVV10", "program": "The DFT code and BoltzTraP2 26.3.1", "known_error": "In our only tests with gaps over 1 eV in r²SCAN, on three oxides and TiCoSb, whose gaps reach 2.2 eV, it fell short of all 14 measured coefficients, typically by a third."}, "notes": ["BoltzTraP2 interpolated the bands from 171 k-points that symmetry leaves distinct, and misses further points near the edges by about 1 meV.", "Each mass is that of one parabolic band with as many holes and the same conductivity or Seebeck coefficient.", "The values without an axis are for grains of all orientations side by side.", "While one sign of carrier conducts, the coefficient depends on how the relaxation time changes with energy, and not on its length. The second set of values has scattering in proportion to the density of states, which in doped crystals missed measurements by more, nearly always falling short, and sometimes had the wrong sign.", "Doping only moves the Fermi level in the static crystal's bands, which is crude at 10²¹ per cm³. Phonon drag and polarons are left out, and whether the crystal can be so doped or so heated isn't calculated.", "The remaining notes are on the crystal's structure and ground state.", "The gap in r²SCAN+rVV10 is typically 20 to 30% too narrow, by our tests.", "With spin–orbit coupling a gap in r²SCAN+rVV10 is usually too narrow, so it needn't be nearer the real one than the gap without."], "caution": "Some of these results are doubtful; see the notes after them.", "values": {"net_doping_per_cm3": [1e+18, 1e+19, 1e+20, 1e+21], "seebeck_coefficient_microvolt_per_K": {"300 K": [403, 232, 118, 36], "600 K": [560, 367, 196, 69], "900 K": [631, 438, 251, 97]}, "seebeck_coefficient_with_scattering_by_density_of_states_microvolt_per_K": {"300 K": [277, 107, 53, 12], "600 K": [426, 237, 105, 26], "900 K": [488, 321, 155, 40]}, "seebeck_coefficient_by_axis_microvolt_per_K": {"a": {"300 K": [390, 221, 116, 35], "600 K": [554, 361, 194, 67], "900 K": [626, 434, 248, 93]}, "c": {"300 K": [439, 260, 122, 37], "600 K": [575, 380, 200, 73], "900 K": [640, 446, 256, 105]}}, "conductivity_over_relaxation_time_1e18_per_ohm_m_s": {"300 K": [0.057, 0.51, 4.2, 35], "600 K": [0.044, 0.43, 4.0, 34], "900 K": [0.039, 0.39, 3.8, 32]}, "conductivity_over_relaxation_time_by_axis_1e18_per_ohm_m_s": {"a": {"300 K": [0.063, 0.55, 4.2, 35], "600 K": [0.045, 0.44, 4.0, 33], "900 K": [0.04, 0.39, 3.8, 31]}, "c": {"300 K": [0.043, 0.43, 4.1, 35], "600 K": [0.041, 0.41, 4.0, 34], "900 K": [0.039, 0.39, 3.8, 33]}}, "undoped_seebeck_coefficient_microvolt_per_K": {"600 K": -569, "900 K": -338}, "undoped_seebeck_coefficient_with_scattering_by_density_of_states_microvolt_per_K": {"600 K": -904, "900 K": -603}, "undoped_seebeck_coefficient_by_axis_microvolt_per_K": {"a": {"600 K": -602, "900 K": -386}, "c": {"600 K": -473, "900 K": -198}}, "undoped_conductivity_over_relaxation_time_1e18_per_ohm_m_s": {"600 K": 5.9e-05, "900 K": 0.0041}, "undoped_conductivity_over_relaxation_time_by_axis_1e18_per_ohm_m_s": {"a": {"600 K": 6.5e-05, "900 K": 0.0046}, "c": {"600 K": 4.6e-05, "900 K": 0.0032}}, "undoped_carriers_of_each_sign_per_cm3": {"600 K": 280000000000000.0, "900 K": 2.7e+16}, "fermi_level_below_the_valence_band_top_eV": {"300 K": [-0.05, 0.02, 0.12, 0.36], "600 K": [-0.18, -0.06, 0.08, 0.35], "900 K": [-0.34, -0.16, 0.03, 0.33]}, "conductivity_mass_in_electron_masses": {"300 K": [0.5, 0.55, 0.68, 0.81], "600 K": [0.65, 0.66, 0.7, 0.84], "900 K": [0.72, 0.72, 0.75, 0.89]}, "seebeck_mass_in_electron_masses": {"300 K": [0.49, 0.58, 0.95, 1.2], "600 K": [0.84, 0.86, 1.0, 1.2], "900 K": [1.0, 1.0, 1.1, 1.2]}, "highest_power_factor_over_relaxation_time_1e10_W_per_m_K2_s": {"300 K": 6.1, "600 K": 19, "900 K": 33}, "doping_at_that_power_factor_per_cm3": {"300 K": 2e+20, "600 K": 4e+20, "900 K": 5e+20}, "seebeck_coefficient_at_that_power_factor_microvolt_per_K": {"300 K": 93, "600 K": 118, "900 K": 138}, "with_a_coefficient_of_at_least_100_microvolt_per_K": {"highest_power_factor_over_relaxation_time_1e10_W_per_m_K2_s": {"300 K": 6.0}, "doping_at_that_power_factor_per_cm3": {"300 K": 1e+20}, "seebeck_coefficient_at_that_power_factor_microvolt_per_K": {"300 K": 100}}, "gap_of_these_bands_eV": 1.1}, "structure": {"cell": {"a": 6.292, "c": 12.475}, "sites": [["Cd", "2a", 0, 0, 0], ["In", "2b", 0, 0, 0.5], ["In", "2c", 0, 0.5, 0.25], ["Te", "8g", 0.2236, 0.2721, 0.6376]], "relaxed_in": "r²SCAN+rVV10", "starting_structure": "a measured one from the Crystallography Open Database"}, "ground_state": {"method": "r²SCAN+rVV10", "program": "dft", "energy_above_hull_meV_per_atom": 0, "magnetic_order": "none"}, "notes_on_the_results": {"notes": ["The bands have a gap of 1.10 eV, against a gap of 1.37 eV without spin–orbit coupling.", "Within 0.3 eV of their top, the valence bands have maxima at Γ (one valley) and at Γ (one valley, 0.10 eV lower).", "The undoped values hang on the gap, and the coefficient above all on the assumption that electrons and holes have the same relaxation time. At 600 and 900 K they hold only for a perfect crystal, since a real one's defects can outnumber so few carriers. At 600 K the coefficient can be tens of μV/K off, since the sums count no state over 18 kT from the Fermi level. At 300 K the gap is too wide for the sums to give them.", "The highest power factor is sought among the dopings of 10¹⁷ to 10²¹ per cm³ that give the coefficient the carriers' own sign, and leave the Fermi level within 0.5 eV of the gap. At 300 K its coefficient is under 100 μV/K in size, so the carriers' own conduction of heat would leave a poor thermoelectric."]}, "run_times": {"this_property": ["r²SCAN single point, 2 runs (7 atoms): 8 s (36 k-points) and 15 s (144 k-points) on 4 vCPUs (Intel Xeon).", "r²SCAN single point with band energies, 2 runs (7 atoms, 36 k-points): 8 s (bands at 3 k-points) and 20 s (bands at 49 k-points) on 4 vCPUs (Intel Xeon).", "r²SCAN+SOC single point with band energies, 3 runs (7 atoms, 36 k-points): from 27 s (bands at 24 k-points) to 62 s (bands at 72 k-points) on 4 vCPUs, summing to 2.4 min.", "r²SCAN+SOC single point with band energies (7 atoms, 36 k-points, bands at 81 k-points): 3 s on one H100 GPU.", "BoltzTraP2, band interpolation and Boltzmann transport (7 atoms, 14 bands, 171 irreducible k-points): 9 s on 4 vCPUs (Intel Xeon).", "BoltzTraP2, band interpolation and search for valleys (7 atoms, 14 bands, 171 irreducible k-points): 8 s on 4 vCPUs (AMD EPYC).", "Together these used 14 vCPU-minutes and 3 s of an H100."]}}